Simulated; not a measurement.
{"formula": "Tl5At2F3", "space_group": "C2/m", "property": "relaxed structure and formation energy", "method": {"name": "r²SCAN+rVV10", "program": "our DFT code", "known_error": "On compounds with a large volume per atom in our tests, it missed measured formation enthalpies by 0.06 eV per atom and volumes by 1.7% on average."}, "notes": ["A learned potential took the relaxation's first steps, and DFT finished it. No distortion of lower symmetry was looked for, except any that an order of spins or orbitals brings, so the crystal may be unstable against one.", "The values with spin–orbit coupling rest on a further run, with no atom moved. All the others leave it out. In our tests on six compounds, our DFT code and VASP differed by 0.01 eV per atom on average in the coupling's effect on the formation energy.", "The hull is built from a list of measured and predicted phases of these elements, in the same method. Most of those were relaxed by a learned potential and then loosely by DFT, which in a few left the potential's cell as it was.", "A label such as Tl1 counts that element's sites, in the structure's order.", "Nearly all the compounds of At from which the hull is built are copies of like elements' compounds, so a missing competing phase is likelier than usual.", "Spin–orbit coupling, left out unless a result names it, is strong in At. In our r²SCAN tests it raised four astatides' formation energies by 0.2 eV per At atom, lowered KAtF₄'s by as much, and narrowed the astatides' gaps by up to 0.9 eV.", "Astatine has no stable isotope, so this crystal is radioactive.", "Without spin–orbit coupling, the gap in r²SCAN+rVV10 of a halide of Tl or Pb is typically about 10% too narrow.", "With spin–orbit coupling a gap in r²SCAN+rVV10 is usually too narrow, so it needn't be nearer the real one than the gap without."], "caution": "Some of these results are doubtful; see the notes after them.", "values": {"formation_energy_eV_per_atom": -1.335, "energy_above_hull_meV_per_atom": 32, "band_gap_eV": 1.87, "gap_is_direct": false, "least_direct_gap_eV": 2.18, "density_g_per_cm3": 8.81, "volume_Å3_per_atom": 28.26, "magnetic_order": "none", "formation_energy_with_spin_orbit_eV_per_atom": -1.229, "band_gap_with_spin_orbit_eV": 1.27, "least_direct_gap_with_spin_orbit_eV": 1.69, "dimensions_of_bonding": 3, "is_polar": false, "nearest_neighbours_Å": {"Tl–F": 2.39, "Tl–At": 3.53}, "neighbours": {"Tl1": "2 F at 2.85 Å (180° apart), 4 At at 3.54 Å and 4 Tl at 3.70 Å", "Tl2": "2 F at 2.39 and 2.71 Å (89° apart), 3 At (2 at 3.61 and 1 at 4.16 Å) and 8 Tl at 3.63 to 4.11 Å [2 more F at 3.09 Å]", "Tl3": "3 F (1 at 2.45 and 2 at 2.65 Å), 4 At (1 at 3.53, 2 at 3.84 and 1 at 3.88 Å) and 5 Tl (2 at 3.70, 2 at 3.76 and 1 at 3.82 Å)", "At": "9 Tl at 3.53 to 4.16 Å", "F1": "2 Tl at 2.45 Å (180° apart)", "F2": "5 Tl at 2.39 to 2.85 Å"}, "lowest_mixture_of_other_formulas": [{"formula": "Tl2AtF", "space_group": "Pnma", "share_of_atoms": 0.8, "formation_energy_eV_per_atom": -1.236, "structure_is_by_analogy": true}, {"formula": "TlF", "space_group": "Pbcm", "share_of_atoms": 0.2, "formation_energy_eV_per_atom": -1.889, "structure_is_from": "the Materials Project"}], "energy_above_that_mixture_meV_per_atom": 32}, "structure": {"cell": {"a": 12.461, "b": 4.988, "c": 9.121, "beta": 94.43}, "sites": [["Tl", "2a", 0, 0, 0], ["Tl", "4i", 0.1364, 0, 0.4427], ["Tl", "4i", 0.4009, 0, 0.2573], ["At", "4i", 0.329, 0, 0.8358], ["F", "2d", 0, 0.5, 0.5], ["F", "4i", 0.035, 0, 0.6944]], "relaxed_in": "r²SCAN+rVV10", "before_relaxation": {"source": "a guess, made by putting other elements into another crystal's structure, with its cell estimated from like compounds, by learned potentials and a fit to DFT's volumes", "space_group": "C2/m", "cell": {"a": 15.695, "b": 4.571, "c": 9.937, "beta": 112.49}, "sites": [["Tl", "2a", 0, 0, 0], ["Tl", "4i", 0.0988, 0, 0.4458], ["Tl", "4i", 0.3751, 0, 0.2303], ["At", "4i", 0.3286, 0, 0.7793], ["F", "2d", 0, 0.5, 0.5], ["F", "4i", 0.0463, 0, 0.7657]]}}, "notes_on_the_results": {"notes": ["The crystal's relaxation moved far from the starting structure.", "Through its 2 F, Tl1 shares corners with 8 Tl (Tl–F–Tl 85 to 161°). Through its 2 F, Tl2 shares an edge with 1 Tl, and corners with 6 Tl (Tl–F–Tl 89 to 161°). Through its 3 F, Tl3 shares corners with 9 Tl (Tl–F–Tl 85 to 180°). That count leaves out At.", "The formation energy is relative to hcp Tl, solid At₂ (a calculated form, as the solid has never been made) and F₂ molecules.", "No moments survive from a start with parallel spins.", "The band gap is indirect, from the zone-boundary point k = (1, 0, −0.5) to a point near k = (0, 0.42, 0.5). The least direct gap lies at a point near k = (0, 0.42, 0.5). Here k is in the reciprocal axes of the conventional cell."]}, "run_times": {"relaxation_and_ground_state": ["The learned potential PET-MAD, first guess at the structure, which DFT may not use (10 atoms): 12 s on 4 vCPUs (AMD EPYC).", "Our DFT code, r²SCAN+rVV10 single point, 2 runs (10 atoms): 36 s (24 k-points) and 63 s (36 k-points, spin-polarised) on 4 vCPUs.", "Our DFT code, r²SCAN+rVV10 relaxation, unconverged (10 atoms, 36 k-points, 31 steps): 5.0 min on 16 vCPUs (Intel Xeon).", "Our DFT code, r²SCAN+rVV10 relaxation, 2 runs (10 atoms): 43 s (162 k-points, 2 steps) and 6.2 min (36 k-points, 40 steps) on 16 vCPUs (Intel Xeon).", "Our DFT code, r²SCAN+rVV10 relaxation (10 atoms, 30 k-points, 2 steps): 62 s on 4 vCPUs (Intel Xeon).", "Our DFT code, r²SCAN+rVV10 single point with band energies, 3 runs (10 atoms, 30 k-points): from 12 s (bands at 87 k-points) to 16 s (bands at 45 k-points) on 16 vCPUs (Intel Xeon), summing to 40 s.", "Our DFT code, r²SCAN+rVV10+SOC single point with band energies, 2 runs (10 atoms, 24 k-points): 38 s (bands at 12 k-points) and 8.9 min (with a search for the band edges over many further k-points) on 16 vCPUs.", "Together these used 6.1 vCPU-hours."]}}